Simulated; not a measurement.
{"formula": "Nb3Fe4B7", "space_group": "Cmcm", "property": "plasma frequency and Fermi velocity", "method": {"name": "r²SCAN", "program": "The DFT code and BoltzTraP2 26.3.1", "known_error": "In our tests on 28 metals, its plasma frequencies missed the measured ones by 13% in the median and were mostly too high, most of all in the magnets Fe and FeSn, at 1.7 and 2.6 times the measured."}, "notes": ["BoltzTraP2 interpolated the bands from 382 irreducible k-points. The sums over the Fermi surface are at 300 K, without spin–orbit coupling. The plasma frequency is Drude's, unscreened. All electrons are taken to have one mean free path λ, which isn't calculated. Correlations that make electrons heavier are left out.", "These are the figures of the magnetic order that is given, and can change much with that order.", "The remaining notes are on the crystal's structure and ground state.", "r²SCAN puts the magnetic metals Cr, Fe and Co too low in energy beside many of their compounds, so one that has been made can seem unstable, most of all where that element is among its competing phases.", "r²SCAN can give a metal moments that are too large, or that the real one lacks, and can choose the wrong order."], "values": {"plasma_frequency_eV": 2.22, "rms_fermi_velocity_1e5_m_per_s": 2.45, "resistivity_times_mean_free_path_1e-16_ohm_m2": 26.5, "lowest_plasma_frequency_eV": 1.91, "highest_plasma_frequency_eV": 2.47, "resistivity_times_mean_free_path_along_best_axis_1e-16_ohm_m2": 21.9, "resistivity_times_mean_free_path_along_worst_axis_1e-16_ohm_m2": 33.7, "spin_polarisation_of_current_percent": 34}, "structure": {"cell": {"a": 3.162, "b": 18.496, "c": 9.015}, "sites": [["Nb", "4c", 0, 0.1955, 0.25], ["Nb", "8f", 0, 0.0801, 0.5526], ["Fe", "4c", 0, 0.041, 0.25], ["Fe", "4c", 0, 0.3465, 0.25], ["Fe", "8f", 0, 0.2995, 0.5021], ["B", "4c", 0, 0.4571, 0.25], ["B", "8f", 0, 0.2107, 0.6525], ["B", "8f", 0, 0.3926, 0.6499], ["B", "8f", 0, 0.4848, 0.5931]], "relaxed_in": "r²SCAN", "starting_structure": "a guess, made by putting other elements into another crystal's structure, and relaxing or resizing it with learned potentials"}, "ground_state": {"method": "r²SCAN", "program": "dft", "energy_above_hull_meV_per_atom": 28, "magnetic_order": "ferromagnetic"}, "notes_on_the_results": {"notes": ["The plasma frequency is 2.47 eV along a, 2.25 along c and 1.91 along b, with a root mean square of 2.22.", "The resistivity times λ is 21.9 × 10⁻¹⁶ Ω m² along a, 26.4 along c and 33.7 along b, with a harmonic mean of 26.5.", "The mean plasma frequency is 1.82 eV for the majority spin and 1.28 eV for the minority spin, which add in squares. In these sums the two spins have 0.16 and 0.14 states per eV and atom, with root-mean-square velocities of 2.74 and 2.06 × 10⁵ m/s. With one relaxation time, the current's spin polarisation is 34%, in favour of the majority spin."]}, "run_times": {"this_property": ["r²SCAN single point with band energies, 6 runs (28 atoms, 400 k-points, spin-polarised): from 53 s (bands at 64 k-points) to 2.0 min (bands at 320 k-points) on 16 vCPUs (AMD EPYC), summing to 8.3 min.", "BoltzTraP2, band interpolation and Boltzmann transport, 3 runs (28 atoms, 22 bands): from 4 s (165 irreducible k-points) to 5 s (382 irreducible k-points) on 4 vCPUs (Intel Xeon), summing to 14 s.", "Together these used 2.2 vCPU-hours."]}}